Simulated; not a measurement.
{"formula": "BaCaGa4O8", "space_group": "Imm2", "property": "point defect", "of": {"defect": "Ga on Ca's site"}, "method": {"name": "HSE06 supercell at one k-point, with the atoms held where r²SCAN left them after a search in PBEsol, and corrected for its size", "program": "VASP 6.6.1, with our DFT code for the band gap and the permittivities, and pydefect 0.10.1 for the correction"}, "notes": ["Charges from +1 to −1 were calculated, in a supercell of 56 atoms whose images lie 9.7 Å apart. There, at one mean-value k-point, away from Γ, VASP relaxed 13 defect structures with PBEsol, and then, with r²SCAN, the best at each charge that the defect held. A relaxation stops, often at its first step in the second functional, once it is predicted to gain under 4 meV more in the first or 8 meV in the second, and that gain is counted. One that runs out of steps may have up to 50 meV left. The size correction (after Kumagai and Oba) uses a static permittivity of 10.9 to 11.9 by axis.", "Only the nearest neighbours are listed, so longer bonds may be left out.", "The remaining notes are on the crystal's structure and ground state.", "The gap in r²SCAN is typically 20 to 30% too narrow, by our tests."], "caution": "Some of these results are doubtful; see the notes after them.", "structure": {"cell": {"a": 8.235, "b": 9.185, "c": 5.159}, "sites": [["Ba", "2a", 0, 0, 0], ["Ca", "2b", 0, 0.5, 0.4207], ["Ga", "8e", 0.2084, 0.3325, 0.9495], ["O", "4c", 0.1925, 0, 0.5633], ["O", "4d", 0, 0.3262, 0.0786], ["O", "8e", 0.2047, 0.3345, 0.5918]], "relaxed_in": "r²SCAN", "starting_structure": "a measured one from the Crystallography Open Database"}, "values": {"host_band_gap_eV": 4.93, "stable_charges": [1, -1], "transition_levels": [{"charges": "+1/-1", "above_valence_band_eV": 4.01, "below_conduction_band_eV": 0.91}]}, "ground_state": {"method": "r²SCAN", "program": "our DFT code", "energy_above_hull_meV_per_atom": 0, "magnetic_order": "none"}, "notes_on_the_results": {"notes": ["VASP then ran HSE06 on three of the defect's structures and on the perfect cell, with the atoms held. Those are the states that were stable in r²SCAN or might become so, and the hybrid hasn't tested any other charge. The valence-band top is the perfect cell's highest level, moved by r²SCAN's step from its k-point to the true top, and the gap of 4.9 eV is HSE06's by our DFT code.", "As the Fermi level rises through the gap, the defect's charge goes from +1 to −1. (+1/−1) lies 4.01 eV above the valence-band top and 0.91 eV below the conduction-band bottom. It takes more than one electron at once (negative U), and there the charge 0 lies 0.24 eV higher.", "Counting from the valence-band top, the study from r²SCAN's energies, in the same gap, has (+1/−1) at 3.97 eV.", "At a charge of +1, it has 5 O at 1.98 to 2.03 Å, where Ca had 6 O at 2.38 to 2.44 Å (of which 2 O are now 3.31 Å away), and lies 0.9 Å off the site. At a charge of −1, it has 5 O at 2.25 to 2.70 Å, where Ca had 6 O at 2.38 to 2.44 Å (of which 1 O is now 2.84 Å away), and lies 0.3 Å off the site.", "HSE06 often makes so wide a gap too narrow, by a few tenths of an eV or, in the widest, by over 2 eV, so levels may lie further from one edge or both than is given, and one just inside the true gap may be missed."], "on_the_method": {"known_error": "This sort of defect wasn't checked systematically, but donors' levels deeper than 0.1 eV were 0.3 eV from measured ones on average, and anion vacancies' 0.5 eV."}}, "run_times": {"this_property": ["Our DFT code, r²SCAN single point (14 atoms, 45 k-points): 12 s on 4 vCPUs (Intel Xeon).", "Our DFT code, HSE06 single point with band energies (14 atoms, 32 k-points, bands at 1 k-point): 92 s on 16 vCPUs (Intel Xeon).", "Our DFT code, r²SCAN single point with band energies (14 atoms, 144 k-points, bands at 4 k-points): 12 s on 4 vCPUs (AMD EPYC).", "Our DFT code, r²SCAN DFPT Γ-point phonons, permittivity and Born charges with their ground state (14 atoms, 45 k-points, further k-points of its own for the field's response): 32 s on 16 vCPUs (AMD EPYC).", "pydefect, finite-size charge corrections, 13 runs: 2 to 3 s each on 4 vCPUs, summing to 33 s.", "Its runs, timed or not, include those on the perfect crystal, and the semilocal search for the defect's structures."]}}